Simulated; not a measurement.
{"formula": "Ba3ZrSn2O9", "space_group": "P-3m1", "property": "band gap under pressure", "method": {"name": "r²SCAN, from cells of slightly less and more volume with the shape and atoms relaxed, at 0 K", "program": "dft", "known_error": "In our tests of r²SCAN on nine mostly stiff crystals without moments, the gap's dE/d ln V was on average 1.0 eV from the measured one and its dE/dP 7 meV per GPa, though a soft crystal's error per GPa can be many times that."}, "notes": ["The slopes leave out spin–orbit coupling, which can change them.", "The remaining notes are on the crystal's structure and ground state.", "The gap in r²SCAN is typically 20 to 30% too narrow, by our tests."], "structure": {"cell": {"a": 5.875, "c": 7.197}, "sites": [["Ba", "1a", 0, 0, 0], ["Ba", "2d", "1/3", "2/3", 0.3302], ["Zr", "1b", 0, 0, 0.5], ["Sn", "2d", "1/3", "2/3", 0.8339], ["O", "3e", 0.5, 0, 0], ["O", "6i", 0.1677, 0.8323, 0.6683]], "relaxed_in": "r²SCAN", "starting_structure": "a calculated one from the Alexandria database"}, "values": {"gap_slope_with_pressure_meV_per_GPa": 77.8, "gap_slope_with_log_volume_eV": -12.5, "least_direct_gap_slope_with_log_volume_eV": -13.1, "hydrostatic_bulk_modulus_GPa": 161}, "ground_state": {"method": "r²SCAN", "program": "dft", "energy_above_hull_meV_per_atom": 0, "band_gap_eV": 3.52, "band_gap_with_spin_orbit_eV": 3.52, "magnetic_order": "none"}, "notes_on_the_results": {"notes": ["With 2% less and more volume (steps of 0.02 in ln V), and the shape and atoms relaxed, the pressure changes by +3.36 and −3.06 GPa, which is a bulk modulus of 161 GPa. Each 1% of volume changes a by 0.33% and c by 0.33%.", "The r²SCAN gap changes by +253 meV when squeezed and by −247 meV when stretched, so dE/d ln V is −12.50 eV and dE/dP is 77.8 meV per GPa.", "The least direct gap changes by +265 meV when squeezed and by −258 meV when stretched, so its dE/d ln V is −13.08 eV and its dE/dP is 81.4 meV per GPa."]}, "run_times": {"this_property": ["r²SCAN relaxation in a fixed cell, 5 runs (15 atoms, 243 k-points): from 8 s (1 step) to 14 s (4 steps) on 16 vCPUs (AMD EPYC), summing to 55 s.", "r²SCAN single point with band energies, 3 runs (15 atoms, 4×4×4 k-mesh, bands at 36 k-points): 13 to 16 s each on 4 vCPUs (AMD EPYC), summing to 45 s.", "Together these used 18 vCPU-minutes."]}}